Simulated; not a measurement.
{"material": "amorphous SiO₂/largely crystalline HfO₂ with an oxide layer of 75% Lu and 25% Ca", "family": "dipole layers between amorphous silica and largely crystalline hafnia", "design": {"dopant": "Ca", "codopant": "Lu", "share": 75}, "added_cations_1e14_per_cm2": {"Ca": 1.81, "Lu": 5.44}, "method": "Learned potentials made this structure. NEP89 quenched the two films, and PET-MAD relaxed them, and then, with every mass set to 25 u, melted the middle of the stack at 5000 K, held it at 3200 K for 4.5 ps, cooled it to 1400 K in 9 ps and then to 100 K, and relaxed it. r²SCAN at 500 eV (PAW, Γ point, dipole correction) then relaxed it for up to 12 steps, towards 0.12 eV/Å. Atoms tagged 0 stayed where the potentials put them, and those tagged 2 moved as one body. The undoped stacks' and crystalline oxides' values were calculated beforehand in the DFT code, with the same PAW files. A threshold shift is the vacuum step of a blank, which is the same stack with a layer of HfO₂, less this stack's.", "check_against_measurements": "This method missed its check: for six elements, differences between mean shifts were 0.32 V off, where 0.25 was allowed and predicting no change gives 0.44. That supports a large change's direction, and not its size. The other quantities are unchecked. No measured shift was compared for Ca. No measured shift was compared for Lu.", "limits": "There is no silicon channel, gate metal or fixed charge, and the layer was put at the interface by hand. The potentials have no explicit long-range electrostatics. PET-MAD's energies favour large dipoles more than r²SCAN's do, so it probably exaggerates differences between layers. The slab's free faces can set its gap. The melt's height is fixed by an assumed volume for each oxide, which the added thickness mostly repeats.", "note": "This is one small glass. Its step scatters from glass to glass by 0.6 to 1.2 V, depending on the layer, so only the mean of many is a prediction. A state's shares are as the DFT code divides it among the atoms, and another division would give other shares.", "zero_of_the_shifts": "The blank only adds HfO₂ to HfO₂, which should shift nothing, yet its vacuum step lies 0.26 ± 0.05 V from that of the stack with no layer, for an unknown cause. So the zero of these shifts is unsure by about that much, and those from the blank were mostly more negative than the measured ones.", "threshold_shift_of_all_cells_V": {"mean": -0.442, "standard_error": 0.078, "cells": 128, "mean_from_the_stack_with_no_layer": -0.178}, "r2SCAN": {"vacuum_step_hafnia_less_silica_eV": -2.11, "slab_gap_eV": 3.701, "highest_filled_state_shares": {"O": 0.87, "Si": 0.04, "Hf": 0.0, "Lu": 0.09, "Ca": 0.0}, "lowest_empty_state_shares": {"O": 0.41, "Si": 0.0, "Hf": 0.59, "Lu": 0.0, "Ca": 0.0}, "threshold_shift_V": 1.314, "largest_force_left_eV_per_angstrom": 0.108, "dopants": {"Ca": {"effective_coordination_number": 4.74, "oxygen_bond_angstrom": 2.295, "share_of_its_oxygens_on_Si": 0.6, "share_of_its_oxygens_on_Hf": 0.4}, "Lu": {"effective_coordination_number": 5.24, "oxygen_bond_angstrom": 2.201, "share_of_its_oxygens_on_Si": 0.46, "share_of_its_oxygens_on_Hf": 0.54}}, "Si_O_Si_bridges": 42, "oxygens_on_one_Si": 12, "O_O_bonds": 0}, "structure_from_the_learned_potentials": {"cell_angstrom": [10.5, 10.5, 29.0], "elements": "O Si O O Si O O O Si O O O Si Si O O Si O O Si Si Si O O O O O O O Si Si O O Si O Si Si O Si O O O O O O O Si O O Si O Si O Si O Si O O O Si O O O Si O O Si Si O O O O O O Hf O O Hf O Hf O Hf O O Hf O O O O O O Hf O O Hf Hf O O Hf O Hf O O O O O O Hf Hf Hf O Hf O Hf Hf O Hf O O O O Hf O O O Hf Hf O O Hf O O O Hf O O Hf O O O Hf O O O O O Lu O Lu Lu O O Lu O O Ca Lu O O O Lu Ca O", "tags": "1110100111100111100000000110110111001101000010001111101001101001000010112221222212112121221121211111221121111122211211221122122112221211122212211111111111111111111", "positions_angstrom": [[0.123, 8.804, 12.594], [9.436, 9.842, 12.208], [5.97, 6.145, 9.178], [5.727, 4.44, 7.422], [5.992, 7.729, 11.287], [9.86, 3.636, 6.022], [4.069, 10.345, 7.761], [7.384, 7.913, 10.445], [0.519, 1.911, 11.759], [6.845, 3.766, 9.726], [5.348, 2.197, 17.243], [3.89, 1.062, 5.419], [5.192, 7.603, 6.207], [4.936, 9.457, 16.409], [0.777, 5.148, 10.4], [3.13, 5.912, 9.32], [1.553, 6.297, 9.514], [2.062, 2.992, 5.771], [9.553, 6.292, 6.18], [6.739, 4.906, 8.58], [4.602, 10.347, 6.216], [10.162, 10.208, 6.648], [0.714, 2.523, 7.959], [4.682, 3.587, 5.334], [3.867, 2.398, 7.677], [8.227, 9.924, 13.285], [2.042, 1.794, 12.293], [0.279, 1.008, 5.851], [8.753, 2.023, 9.281], [8.441, 8.654, 9.51], [3.622, 2.554, 6.058], [1.436, 7.606, 10.514], [4.311, 0.852, 12.69], [7.736, 5.86, 12.656], [6.201, 0.14, 6.383], [4.479, 6.776, 9.05], [1.62, 8.308, 12.026], [0.725, 1.431, 10.263], [4.22, 1.172, 8.703], [3.414, 1.046, 10.086], [7.399, 4.626, 5.446], [4.439, 8.884, 5.509], [8.222, 4.952, 7.894], [5.248, 6.187, 5.412], [5.841, 1.427, 9.14], [1.017, 6.368, 7.888], [5.783, 4.693, 5.83], [9.318, 7.638, 8.516], [8.907, 5.651, 11.495], [10.358, 4.964, 11.747], [2.407, 9.717, 11.726], [3.141, 0.642, 11.629], [9.994, 0.904, 12.501], [8.778, 4.847, 6.347], [5.739, 8.837, 12.372], [7.301, 9.563, 6.886], [8.658, 9.953, 6.107], [10.185, 3.29, 11.9], [2.267, 7.44, 13.204], [10.303, 7.266, 7.272], [7.224, 1.745, 11.437], [10.142, 0.188, 8.202], [4.367, 7.405, 7.577], [7.155, 2.162, 9.881], [7.586, 9.566, 8.489], [0.325, 8.695, 6.618], [10.347, 1.604, 8.97], [0.586, 2.57, 6.343], [8.236, 6.819, 13.883], [6.732, 8.081, 6.484], [9.206, 9.615, 10.608], [4.659, 7.784, 10.313], [8.792, 9.48, 21.651], [5.293, 6.757, 21.85], [1.793, 8.232, 23.236], [6.826, 0.125, 19.936], [3.534, 1.836, 23.66], [0.039, 0.395, 22.13], [5.286, 4.228, 21.654], [0.039, 5.644, 22.137], [7.301, 4.732, 16.71], [5.295, 8.231, 23.241], [3.754, 5.662, 20.05], [3.384, 0.522, 20.016], [7.04, 0.393, 22.137], [1.775, 7.12, 18.888], [7.038, 1.833, 23.665], [1.168, 0.6, 15.28], [0.043, 9.527, 23.603], [1.79, 6.757, 21.848], [8.823, 7.032, 16.755], [8.709, 3.634, 19.531], [1.789, 1.508, 21.844], [0.298, 0.293, 19.963], [8.787, 2.98, 23.241], [1.778, 9.045, 19.546], [0.208, 5.225, 16.033], [6.693, 1.781, 14.658], [7.153, 2.744, 16.411], [3.701, 2.891, 19.301], [1.787, 2.979, 23.237], [7.046, 9.527, 23.613], [2.908, 3.924, 14.946], [3.954, 10.468, 15.545], [3.542, 7.087, 23.66], [10.333, 8.376, 18.972], [7.04, 5.318, 19.906], [5.191, 4.349, 19.562], [2.063, 9.521, 16.046], [3.68, 6.732, 18.217], [0.039, 1.832, 23.661], [3.54, 5.644, 22.135], [8.792, 6.758, 21.849], [5.208, 1.369, 19.059], [1.711, 1.988, 19.574], [8.789, 1.51, 21.848], [0.338, 6.616, 17.492], [9.387, 5.367, 18.743], [3.545, 9.53, 23.612], [0.044, 7.085, 23.664], [4.744, 4.974, 17.739], [9.013, 9.778, 19.139], [5.298, 9.478, 21.655], [5.29, 1.506, 21.851], [7.71, 8.196, 19.26], [8.794, 8.231, 23.238], [7.04, 5.643, 22.138], [0.017, 2.965, 19.933], [0.364, 5.314, 13.22], [3.54, 0.394, 22.134], [7.03, 4.276, 23.615], [1.796, 9.478, 21.65], [2.379, 5.757, 16.969], [5.287, 2.981, 23.24], [5.316, 10.03, 17.943], [9.151, 10.345, 17.268], [5.742, 8.824, 19.59], [8.781, 4.23, 21.657], [7.044, 7.083, 23.666], [1.787, 4.228, 21.654], [7.569, 6.389, 18.154], [0.032, 4.275, 23.611], [3.536, 4.278, 23.612], [0.876, 7.924, 16.003], [3.82, 8.251, 16.63], [5.716, 7.257, 18.263], [6.015, 10.387, 13.617], [7.701, 4.397, 13.405], [1.822, 5.825, 14.655], [8.182, 2.354, 13.211], [1.513, 2.449, 17.663], [6.264, 9.239, 15.538], [10.273, 1.608, 16.611], [6.551, 2.78, 19.639], [3.764, 8.394, 19.578], [3.04, 1.795, 14.368], [3.154, 3.769, 16.987], [8.535, 2.443, 17.897], [9.022, 2.814, 15.308], [6.313, 6.288, 12.023], [8.844, 5.19, 15.193], [8.546, 8.696, 15.25], [1.892, 10.108, 17.876]]}, "structure_after_r2SCAN": {"cell_angstrom": [10.5, 10.5, 29.0], "elements": "O Si O O Si O O O Si O O O Si Si O O Si O O Si Si Si O O O O O O O Si Si O O Si O Si Si O Si O O O O O O O Si O O Si O Si O Si O Si O O O Si O O O Si O O Si Si O O O O O O Hf O O Hf O Hf O Hf O O Hf O O O O O O Hf O O Hf Hf O O Hf O Hf O O O O O O Hf Hf Hf O Hf O Hf Hf O Hf O O O O Hf O O O Hf Hf O O Hf O O O Hf O O Hf O O O Hf O O O O O Lu O Lu Lu O O Lu O O Ca Lu O O O Lu Ca O", "tags": "1110100111100111100000000110110111001101000010001111101001101001000010112221222212112121221121211111221121111122211211221122122112221211122212211111111111111111111", "positions_angstrom": [[0.235, 8.761, 12.533], [9.577, 9.811, 12.089], [5.984, 6.156, 9.17], [5.727, 4.44, 7.422], [6.012, 7.683, 11.28], [9.86, 3.636, 6.022], [4.069, 10.345, 7.761], [7.415, 7.951, 10.477], [0.643, 1.901, 11.73], [6.837, 3.746, 9.715], [5.684, 2.244, 16.975], [3.89, 1.062, 5.419], [5.192, 7.603, 6.207], [5.301, 9.431, 16.132], [0.853, 5.115, 10.354], [3.16, 5.878, 9.3], [1.59, 6.277, 9.465], [2.062, 2.992, 5.771], [9.553, 6.292, 6.18], [6.739, 4.906, 8.58], [4.602, 10.347, 6.216], [10.162, 10.208, 6.648], [0.714, 2.523, 7.959], [4.682, 3.587, 5.334], [3.867, 2.398, 7.677], [8.335, 9.863, 13.093], [2.16, 1.796, 12.25], [0.279, 1.008, 5.851], [8.763, 2.033, 9.274], [8.456, 8.653, 9.49], [3.622, 2.554, 6.058], [1.473, 7.607, 10.42], [4.461, 0.832, 12.492], [7.801, 5.818, 12.549], [6.201, 0.14, 6.383], [4.479, 6.776, 9.05], [1.72, 8.295, 11.91], [0.768, 1.438, 10.229], [4.22, 1.172, 8.703], [3.36, 1.083, 10.024], [7.399, 4.626, 5.446], [4.439, 8.884, 5.509], [8.222, 4.952, 7.894], [5.248, 6.187, 5.412], [5.835, 1.407, 9.133], [1.017, 6.368, 7.888], [5.783, 4.693, 5.83], [9.318, 7.638, 8.516], [8.958, 5.578, 11.373], [10.421, 4.949, 11.673], [2.458, 9.724, 11.634], [3.206, 0.631, 11.55], [10.125, 0.865, 12.438], [8.778, 4.847, 6.347], [5.726, 8.718, 12.422], [7.301, 9.563, 6.886], [8.658, 9.953, 6.107], [10.302, 3.277, 11.882], [2.461, 7.43, 13.022], [10.303, 7.266, 7.272], [7.248, 1.657, 11.388], [10.142, 0.188, 8.202], [4.367, 7.405, 7.577], [7.153, 2.14, 9.849], [7.586, 9.566, 8.489], [0.325, 8.695, 6.618], [10.347, 1.604, 8.97], [0.586, 2.57, 6.343], [8.382, 6.796, 13.706], [6.732, 8.081, 6.484], [9.335, 9.59, 10.509], [4.674, 7.784, 10.307], [9.228, 9.517, 21.279], [5.728, 6.794, 21.478], [2.229, 8.268, 22.864], [7.251, 0.151, 19.571], [3.97, 1.872, 23.288], [0.475, 0.432, 21.758], [5.722, 4.265, 21.282], [0.475, 5.681, 21.765], [7.756, 4.69, 16.56], [5.73, 8.268, 22.869], [4.206, 5.682, 19.702], [3.786, 0.531, 19.652], [7.476, 0.43, 21.765], [2.194, 7.112, 18.605], [7.474, 1.87, 23.293], [1.537, 0.525, 14.944], [0.478, 9.563, 23.231], [2.226, 6.794, 21.476], [9.251, 7.005, 16.448], [9.14, 3.663, 19.187], [2.225, 1.544, 21.472], [0.729, 0.334, 19.59], [9.222, 3.017, 22.869], [2.207, 9.058, 19.18], [0.581, 5.106, 15.865], [6.96, 1.751, 14.534], [7.562, 2.723, 16.214], [4.099, 2.933, 19.017], [2.223, 3.016, 22.865], [7.482, 9.564, 23.241], [3.256, 3.933, 14.668], [4.357, 10.422, 15.208], [3.978, 7.124, 23.288], [10.754, 8.393, 18.656], [7.46, 5.351, 19.581], [5.625, 4.365, 19.187], [2.443, 9.424, 15.648], [4.09, 6.742, 17.885], [0.475, 1.869, 23.289], [3.976, 5.681, 21.763], [9.227, 6.794, 21.477], [5.596, 1.38, 18.753], [2.134, 2.03, 19.233], [9.225, 1.547, 21.476], [0.747, 6.574, 17.236], [9.832, 5.431, 18.502], [3.98, 9.566, 23.24], [0.48, 7.122, 23.292], [5.166, 5.007, 17.382], [9.441, 9.803, 18.788], [5.734, 9.515, 21.283], [5.726, 1.543, 21.479], [8.134, 8.229, 18.934], [9.229, 8.268, 22.866], [7.475, 5.679, 21.766], [0.457, 3.025, 19.59], [0.428, 5.359, 13.142], [3.975, 0.43, 21.762], [7.466, 4.312, 23.243], [2.232, 9.515, 21.278], [2.772, 5.739, 16.685], [5.722, 3.018, 22.868], [5.654, 10.055, 17.641], [9.562, 10.299, 16.903], [6.157, 8.838, 19.245], [9.217, 4.267, 21.285], [7.48, 7.12, 23.294], [2.223, 4.265, 21.282], [7.99, 6.426, 17.856], [0.468, 4.312, 23.239], [3.971, 4.315, 23.24], [1.289, 7.812, 15.685], [4.198, 8.22, 16.309], [6.138, 7.288, 17.916], [6.195, 10.392, 13.428], [7.807, 4.371, 13.319], [2.126, 5.787, 14.439], [8.34, 2.354, 13.043], [1.951, 2.39, 17.308], [6.652, 9.217, 15.325], [10.678, 1.57, 16.271], [6.992, 2.803, 19.276], [4.185, 8.401, 19.244], [3.374, 1.806, 14.198], [3.567, 3.772, 16.686], [9.012, 2.366, 17.63], [9.359, 2.788, 15.037], [6.357, 6.21, 11.944], [9.24, 5.185, 14.93], [8.851, 8.679, 14.982], [2.307, 10.031, 17.471]]}, "run_times": ["melt and quench of 2 cells with the learned potential PET-MAD, 64 runs (163 atoms): 2,431 to 6,362 s each on 4 vCPUs (AMD EPYC, Intel Xeon).", "r²SCAN relaxation, 128 runs (163 atoms): 152 to 1,458 s each on 16 vCPUs (AMD EPYC, Intel Xeon).", "HSE06 single point, 4 runs (163 atoms): 861 to 1,273 s each on 16 vCPUs (AMD EPYC, Intel Xeon)."]}